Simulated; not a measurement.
{"material": "amorphous Ge₂₀Te₃₀S₂₅Se₂₅", "nominal_atomic_percent": {"Ge": 20.0, "S": 25.0, "Se": 25.0, "Te": 30.0}, "how_its_cells_were_made": "A learned potential (a NEP) cooled 6 melts of about 100 atoms (starting temperature 1200 K) at 0.7 K/ps, under 0.3 GPa, and another, PET-MAD, annealed them. VASP, in r²SCAN+rVV10 without spin, then relaxed each glass's atoms and volume at 0 K. The melts were cooled under a load, which was chosen to bring six trial glasses near their measured densities. So fast a quench leaves more disorder than a real glass has, and the composition may really crystallise or unmix.", "cell": "Number 5 of 6. One cell's values scatter about the glass's.", "atoms_in_the_cell": {"Ge": 20, "S": 25, "Se": 25, "Te": 30}, "structure": {"method": "A learned potential's quench, last relaxed in r²SCAN+rVV10 by our DFT code.", "cubic_cell_side_angstrom": 14.637, "positions_angstrom": {"Ge": [[10.44, 3.65, 12.29], [8.64, 9.57, 12.4], [13.55, 8.52, 11.28], [13.53, 9.87, 14.53], [5.85, 7.06, 6.77], [0.73, 12.89, 0.68], [12.78, 9.9, 3.54], [1.17, 7.4, 9.87], [3.46, 5.8, 8.92], [2.42, 1.39, 1.83], [5.23, 3.46, 6.92], [6.87, 3.68, 12.86], [4.86, 10.2, 13.73], [8.03, 1.7, 7.37], [8.79, 6.23, 14.09], [4.3, 13.5, 0.26], [4.65, 1.96, 13.74], [6.67, 10.49, 9.83], [6.69, 9.9, 6.15], [0.84, 10.61, 4.79]], "S": [[6.87, 9.16, 13.73], [4.99, 3.03, 11.8], [5.57, 6.53, 8.91], [13.81, 11.85, 3.98], [6.77, 11.48, 7.78], [1.11, 10.74, 7.02], [7.84, 8.08, 6.71], [5.43, 14.54, 13.29], [5.08, 1.81, 5.41], [5.06, 11.54, 0.93], [2.81, 10.93, 3.76], [7.78, 6.25, 1.47], [11.81, 9.74, 10.91], [10.84, 9.83, 4.66], [2.09, 7.2, 7.84], [2.48, 2.02, 14.27], [6.72, 3.11, 8.54], [7.28, 5.81, 12.47], [7.62, 11.11, 4.53], [13.73, 6.66, 10.03], [3.59, 8.43, 14.11], [2.35, 13.39, 13.82], [11.97, 9.61, 1.5], [0.83, 9.48, 10.56], [10.28, 4.56, 14.32]], "Se": [[6.11, 3.26, 0.45], [4.51, 9.55, 10.17], [9.02, 3.11, 5.79], [8.32, 8.85, 10.13], [2.66, 6.03, 11.12], [14.03, 3.43, 11.7], [2.17, 3.34, 3.12], [0.79, 14.45, 2.51], [4.49, 0.19, 2.23], [4.56, 8.86, 5.88], [14.44, 8.48, 4.56], [0.83, 2.27, 5.09], [10.16, 8.02, 13.37], [6.87, 12.28, 11.39], [7.99, 14.6, 1.21], [13.86, 7.76, 13.52], [0.95, 10.53, 0.88], [5.59, 5.21, 5.35], [13.3, 13.54, 14.46], [3.16, 3.63, 8.06], [8.55, 2.19, 12.03], [10.73, 5.24, 10.57], [13.38, 14.48, 6.05], [0.18, 13.72, 11.01], [12.28, 2.07, 12.49]], "Te": [[3.52, 12.97, 4.82], [9.87, 12.53, 7.86], [12.53, 14.54, 10.18], [11.62, 13.7, 2.31], [9.89, 14.4, 4.45], [12.69, 12.85, 7.91], [2.05, 0.63, 10.23], [2.37, 5.02, 0.62], [12.63, 11.56, 12.69], [12.48, 5.48, 4.86], [14.36, 4.01, 0.23], [2.12, 14.61, 7.6], [8.2, 1.59, 3.21], [11.48, 1.66, 5.91], [13.24, 5.8, 1.98], [6.24, 14.63, 6.51], [11.42, 3.49, 8.8], [9.21, 7.59, 2.87], [9.14, 0.16, 9.22], [14.16, 3.19, 9.1], [1.48, 7.05, 2.24], [0.29, 4.57, 5.95], [11.51, 9.26, 6.93], [11.06, 6.58, 7.18], [9.32, 12.06, 12.25], [3.6, 11.35, 11.75], [3.15, 11.96, 7.47], [4.26, 7.59, 1.64], [7.66, 9.89, 2.44], [10.28, 0.46, 0.32]]}}, "density": {"method": "The volume that VASP's r²SCAN+rVV10 gave after the learned potential's quench.", "known_error": "It was about 4% under the measured density in 32 chalcogenide glasses and films.", "g_per_cm3": 4.27}, "thermal_conductivity": {"method": "Calculated by the harmonic theory of Allen and Feldman, in r²SCAN+rVV10 without spin, by our plane-wave PAW DFT code. That relaxed the cell's atoms again at its volume, to 0.003 eV/Å, and found its force constants by perturbation theory, at 300 eV and Γ. They were interpolated to 4×4×4 wavevectors. The long-ranged forces of the Born charges are left out in this cell, where the filled and empty levels at that k-point, which may be a defect's, lie within 0.5 eV, and the levels there are smeared by 0.05 eV. A mode's diffusivity sums its couplings to the others by the heat flux, and we gave that sum's delta function a Gaussian's standard deviation of 0.41 meV, which is four spacings of the lower half of the modes. The modes have Bose–Einstein statistics, and the structure is frozen at every temperature. Anharmonicity, the long free paths of sound waves, any electrons' heat and a film's interfaces are left out.", "known_error": "It usually reads low, and it failed its check on changes. For about 35 chalcogenide glasses and films at room temperature, it gave a median of about 0.75 of the measured value, and 0.6 to 1.15 for eight in ten. Most bulk selenides read about 0.7, as did Ge₂Sb₂Te₅, the best-measured film, while one laboratory's films and two Te-rich glasses mostly read high. It followed the changes among bulk Ge–Ga–Se glasses, but among like tellurides it did worse than assuming none. Other temperatures are unchecked, and many such glasses soften or crystallise below 600 K.", "at_300_k_w_per_m_k": 0.124, "along_x_y_and_z_at_300_k_w_per_m_k": [0.129, 0.12, 0.123], "by_temperature_w_per_m_k": {"100 K": 0.113, "150 K": 0.119, "200 K": 0.122, "250 K": 0.123, "300 K": 0.124, "400 K": 0.125, "500 K": 0.125, "600 K": 0.125}}, "run_times": ["r²SCAN+rVV10 relaxation, perturbation theory and Allen–Feldman sums in our DFT code (100 atoms): 922 s on 16 vCPUs (AMD EPYC)."]}